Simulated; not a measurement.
{"property": "how strain changes a hop's barrier", "host": "zinc-blende GaSb", "formula": "GaSb", "defect": "an interstitial Sn", "symbol": "Sn_i", "method": "Plane-wave PAW DFT, in a supercell of 256 sites with one k-point away from Γ, Gaussian smearing of 0.01 eV and no symmetry, at 0 K and without vibrations, dispersion or spin–orbit coupling. The starts are the lowest form and the highest saddle of the lowest path for long-range travel that a search with elastic bands had found in r²SCAN, without strain and with an older build. r²SCAN relaxed the atoms to 0.005 eV/Å without strain, and to 0.01 at each strain of the series. The saddle, to twice those forces, came from a minimum-mode search that tested its curvature and order once but not its ends, and was mostly followed by relaxations across that mode and our own Newton steps along it. HSE06, PBEsol and DD-r²SCAN each moved the atoms again, without strain. Each method has its own lattice and elastic constants, and its cutoff's middle is 450 eV in r²SCAN, 390 eV in HSE06, 390 eV in PBEsol and 450 eV in DD-r²SCAN. DD-r²SCAN is a dielectric-dependent global hybrid on r²SCAN, whose 6.5% of exact exchange is the inverse of r²SCAN's optical permittivity. Each relaxed cell was searched for lower electronic states. A strained one starts from the unstrained structure and magnetic order, so another form may come lower under strain. Dipoles come from the stress less the perfect supercell's, averaged over the defect's own symmetry. Charged formation energies have Kumagai and Oba's correction, with r²SCAN's static permittivity and its slope in the strain. Their dipoles take the band edge's own slope, in place of the program's estimated offset. A barrier is a plain difference of energies.", "known_error": "This kind missed its check against measurements. The main methods missed five measured migration volumes, all small, by 93% of their mean size on average. Only one was in a host with a gap, germanium, where r²SCAN has the right sign but over twice the size. No saddle's anisotropy was checked. A migration volume can depend on the supercell's size, mostly in oxides and Ge. In r²SCAN a larger supercell changed 13 of 77 migration volumes by over 10% and 0.5 Å³, with a median of 19% among those. Ten of them were among the 32 in oxides, and two among the five in Ge.", "definitions": "Strain and stress are positive in tension. The conventional cell's a lies along x and its b in the plane of x and y, and tensors are listed as xx, yy, zz, yz, xz and xy. The elastic dipole is minus the formation energy's slope in the strain, with the atoms' chemical potentials fixed. The relaxation volume is that energy's slope in the pressure, where 1 Å³ is 6.24 meV/GPa. It's the crystal's change of volume at a fixed number of sites. An atom's listed neighbours are only its nearest, and may leave out bonds that are over about a tenth longer. A charged defect's values depend on where its electrons go, and have the Fermi level tied to the valence band's top unless they name the conduction band. Where a strain splits either edge, dipoles and slopes take its mean. The barrier is the saddle's energy over the lowest form's, which needn't lie beside it, and leaves out the defect's formation. The migration dipole is the saddle's less the mean over the lowest form's orientations, and a positive migration volume means that pressure raises the barrier. Under biaxial strain the crystal is a film on the named plane with a free face, and under uniaxial stress a bar along the named direction with free sides, both by linear elasticity. Slopes are for the printed orientation under each equivalent plane or direction. The series takes at each sign the one that lowers the energy most, as if the defect could turn, and does so for the form and the saddle separately, so it gives the easiest copy of this hop, which needn't be enough for long-range travel. The barrier's slopes hold only while a strain splits the lowest form's orientations by less than kT.", "notes": ["In its lowest form the added Sn has taken a site of Ga, and the atom between the sites is the Ga that it ousted.", "This charge needn't be the stable one at a given Fermi level.", "PBEsol has no value for the saddle, since an atom moved 0.36 Å from r²SCAN's structure.", "DD-r²SCAN has no value for the saddle, since its spin was shared out differently."], "host_crystal": {"space_group": "F-43m", "a_b_c_Å": {"r²SCAN": [6.132, 6.132, 6.132], "HSE06": [6.141, 6.141, 6.141], "PBEsol": [6.111, 6.111, 6.111], "DD-r²SCAN": [6.122, 6.122, 6.122]}, "volume_per_atom_Å3": {"r²SCAN": 28.82, "HSE06": 28.94, "PBEsol": 28.53, "DD-r²SCAN": 28.68}, "bulk_modulus_GPa": {"r²SCAN": 54, "HSE06": 54, "PBEsol": 48, "DD-r²SCAN": 55}, "elastic_constants_in_r²SCAN_GPa": {"C11": 87, "C12": 37, "C44": 44}, "band_gap_eV": {"r²SCAN": 0.42, "HSE06": 0.73, "DD-r²SCAN": 0.73}, "gap_under_pressure_meV_per_GPa": {"r²SCAN": 141.1, "HSE06": 153.1, "DD-r²SCAN": 145.1}}, "lowest_form": {"charge": 2, "net_spin_μB": 0, "structure_in_r²SCAN": {"point_group_within_0.04_Å": "3m", "in_words": "One Sn has 4 Sb at 2.81 to 2.86 Å and 1 Ga at 2.93 Å, and lies on a site of Ga, which in the perfect crystal has 4 neighbours at a mean 2.65 Å. One Ga lies between the sites, with 3 Ga at 2.76 Å, 1 Sn at 2.93 Å, 3 Sb at 3.05 Å and 3 Sb at 3.28 Å.", "nearest_atoms_Å": ["Sn 0.84 0.84 -0.84", "Ga -0.84 -0.84 0.84", "Ga -2.39 -2.39 -0.83", "Ga 0.83 -2.39 2.39", "Ga -2.39 0.83 2.39", "Sb 2.47 2.47 -2.47", "Sb -0.83 -0.84 -2.44", "Sb 2.44 -0.84 0.83", "Sb -0.84 2.44 0.84", "Sb -0.76 -0.76 3.90", "Sb -0.76 -3.90 0.76", "Sb -3.90 -0.76 0.76"]}, "Bader_charges_and_volumes_in_r²SCAN": "Sn +0.36 e and 28.6 Å³; Ga +0.20 e and 19.0 Å³; the perfect host's Ga +0.38 e and 20.9 Å³; the perfect host's Sb -0.38 e and 36.8 Å³", "elastic_dipole_eV": {"r²SCAN": [12.5, 12.5, 12.5, -0.3, -0.3, 0.3], "HSE06": [12.2, 12.2, 12.2, -0.3, -0.3, 0.3], "DD-r²SCAN": [12.6, 12.6, 12.6, -0.3, -0.3, 0.3]}, "relaxation_volume_Å3": {"r²SCAN": 37.4, "HSE06": 36.5, "DD-r²SCAN": 36.8}, "relaxation_volume_with_the_Fermi_level_at_the_conduction_band_Å3": {"r²SCAN": 82.6, "HSE06": 85.5, "DD-r²SCAN": 83.3}}, "saddle": {"charge": 2, "net_spin_μB": 0, "structure_in_r²SCAN": {"point_group_within_0.04_Å": "m", "in_words": "One Sn lies between the sites, with 3 Sb at 2.79 to 2.93 Å, 1 Ga at 2.95 Å and 1 Ga at 3.30 Å. One Ga lies between the sites, with 1 Sb at 2.67 Å, 2 Sb at 2.92 Å, 1 Sn at 2.95 Å, 1 Ga at 2.98 Å and 2 Ga at 3.18 Å. A site of Ga, which in the perfect crystal has 4 neighbours at a mean 2.65 Å, is empty, with 1 Sb at 2.65 Å, 2 Sb at 2.92 Å and 1 Sb at 3.11 Å from its middle. The host's other largest moves are Sb by 0.45 Å.", "nearest_atoms_Å": ["Ga -0.44 -1.07 1.07", "Sn -0.12 1.01 -1.01", "Sb 2.18 -1.42 1.42", "Sb 2.41 1.83 -1.83", "Sb -1.13 -1.65 -1.71", "Sb -1.13 1.71 1.65", "Ga 0.65 -3.03 3.03", "Ga -2.62 0.00 3.13", "Ga -2.62 -3.13 0.00", "Ga 0.67 3.27 -3.27"]}, "Bader_charges_and_volumes_in_r²SCAN": "Sn +0.40 e and 27.7 Å³; Ga +0.25 e and 20.3 Å³", "elastic_dipole_eV": {"r²SCAN": [14.1, 11.4, 11.4, -0.5, -0.7, 0.7], "HSE06": [13.9, 11.2, 11.2, -0.9, -0.5, 0.5]}, "relaxation_volume_Å3": {"r²SCAN": 36.8, "HSE06": 36.2}, "relaxation_volume_with_the_Fermi_level_at_the_conduction_band_Å3": {"r²SCAN": 82.0, "HSE06": 85.3}}, "hop": {"largest_moves_between_its_ends": "Ga by (1.8, 1.5, -1.5) Å and Sn by (-1.6, 1.5, -1.5) Å", "barrier_eV": {"r²SCAN": 1.48, "HSE06": 1.56}, "migration_dipole_eV": {"r²SCAN": [1.6, -1.1, -1.1, -0.5, -0.7, 0.7], "HSE06": [1.7, -0.9, -0.9, -0.9, -0.5, 0.5]}, "migration_volume_Å3": {"r²SCAN": -0.6, "HSE06": -0.2}, "slopes_of_the_barrier": {"meV_per_%_of_biaxial_strain": {"(0 0 1), (0 1 0)": {"r²SCAN": -14, "HSE06": -15}, "(1 0 0)": {"r²SCAN": 35, "HSE06": 33}}, "meV_per_%_of_strain_under_uniaxial_stress": {"[1 1 0], [1 0 -1]": {"r²SCAN": -14, "HSE06": -12}, "[1 -1 0], [1 0 1]": {"r²SCAN": 1, "HSE06": -3}, "[0 1 1]": {"r²SCAN": 23, "HSE06": 25}, "[0 1 -1]": {"r²SCAN": 12, "HSE06": 7}}}, "classical_rates_with_an_assumed_prefactor_of_1e13_per_s": {"at_400_°C": {"log10_of_hops_per_s": {"r²SCAN": 1.9, "HSE06": 1.3}, "factor_at_1_GPa_of_pressure": {"r²SCAN": 1.1, "HSE06": 1.0}, "range_of_the_methods_in_decades": 0.6}}}, "agreement_of_the_methods": "Each of the defect's volumes and slopes has 2 to 3 methods. Of the 10 that aren't close to zero, they agree on every sign, and their range is a median 7% of the largest size.", "series_in_r²SCAN": {"hydrostatic_pressure": {"volume_change_%": [-1.5, 0.0, 1.5], "pressure_GPa": [0.83, 0.0, -0.77], "lowest_form": {"mean_distance_from_Sn_to_its_4_nearest_Sb_Å": [2.838, 2.849, 2.86]}, "saddle": {"mean_distance_from_Sn_to_its_3_nearest_Sb_Å": [2.88, 2.883, 2.885]}, "barrier_eV": [1.473, 1.479, 1.48]}, "biaxial_strain_on_(0 0 1)_unless_another_is_named": {"strain_%": [-2.0, -1.0, 0.0, 1.0, 2.0], "stress_GPa": [-1.99, -0.96, 0.0, 0.89, 1.71], "volume_change_per_unit_strain": 1.15, "lowest_form": {"mean_distance_from_Sn_to_its_4_nearest_Sb_Å": [2.832, 2.84, 2.849, 2.857, 2.866]}, "saddle": {"plane": ["(1 0 0)", "(1 0 0)", null, "(0 0 1)", "(0 0 1)"], "mean_distance_from_Sn_to_its_3_nearest_Sb_Å": [2.885, 2.888, 2.883, 2.891, 2.895]}, "barrier_eV": [1.347, 1.426, 1.479, 1.451, 1.397]}, "uniaxial_stress_along_[1 1 0]_unless_another_is_named": {"strain_%": [-1.0, 0.0, 1.0], "stress_GPa": [-0.92, 0.0, 0.87], "volume_change_per_unit_strain": 0.56, "lowest_form": {"direction": ["[1 -1 0]", null, "[1 1 0]"], "mean_distance_from_Sn_to_its_4_nearest_Sb_Å": [2.845, 2.849, 2.853]}, "saddle": {"direction": ["[0 1 1]", null, "[1 1 0]"], "mean_distance_from_Sn_to_its_3_nearest_Sb_Å": [2.877, 2.883, 2.901]}, "barrier_eV": [1.457, 1.479, 1.456]}}, "run_times": ["r²SCAN relaxation and search for lower states of the perfect supercell, in the DFT code (256 atoms): 336 s on 32 vCPUs (Intel Xeon).", "r²SCAN relaxation and search for lower states, in the DFT code (257 atoms): 684 s on 32 vCPUs (AMD EPYC 9755).", "r²SCAN relaxations and searches for lower states under strain of the perfect supercell, in the DFT code, 6 runs (256 atoms): 1,052 to 2,078 s each on 32 vCPUs (AMD EPYC 9755).", "r²SCAN relaxations and searches for lower states under strain, in the DFT code (257 atoms): 5,555 s on 32 vCPUs (AMD EPYC 9755).", "r²SCAN saddle search and search for lower states, in the DFT code (257 atoms): 5,877 s on 32 vCPUs (AMD EPYC 9755).", "r²SCAN saddle searches and searches for lower states under strain, in the DFT code (257 atoms): 20,800 s on 32 vCPUs (AMD EPYC 9755).", "HSE06 relaxation and search for lower states of the perfect supercell, in the DFT code (256 atoms): 101 s on one H100.", "HSE06 relaxation and search for lower states, in the DFT code (257 atoms): 108 s on one H100.", "HSE06 saddle search and search for lower states, in the DFT code (257 atoms): 642 s on one H100.", "PBEsol relaxation and search for lower states of the perfect supercell, in the DFT code (256 atoms): 371 s on 32 vCPUs (AMD EPYC 9755).", "PBEsol relaxation and search for lower states, in the DFT code (257 atoms): 456 s on 32 vCPUs (AMD EPYC 9755).", "PBEsol saddle search and search for lower states, in the DFT code (257 atoms): 3,194 s on 32 vCPUs (AMD EPYC 9755).", "DD-r²SCAN relaxation and search for lower states of the perfect supercell, in the DFT code (256 atoms): 137 s on one H100.", "DD-r²SCAN relaxation and search for lower states, in the DFT code (257 atoms): 136 s on one H100.", "DD-r²SCAN saddle search and search for lower states, in the DFT code (257 atoms): 560 s on one H100."]}